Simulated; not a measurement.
{"formula": "BaHfSi3O9", "space_group": "P-6c2", "property": "point defect", "of": {"defect": "O vacancy", "site": ["O", "6k", 0.4202, 0.2827, 0.25]}, "method": {"name": "HSE06 supercell at one k-point, with the atoms held where r²SCAN left them after a search in PBEsol, and corrected for its size", "program": "VASP 6.6.1, with our DFT code for the band gap and the permittivities, and pydefect 0.10.1 for the correction", "known_error": "Seven anion vacancies' levels were 0.5 eV from measured ones on average."}, "notes": ["Only the nearest neighbours are listed, so longer bonds may be left out.", "The remaining notes are on the crystal's structure and ground state.", "The gap in r²SCAN is typically 20 to 30% too narrow, by our tests."], "caution": "Some of these results are doubtful; see the notes after them.", "values": {"host_band_gap_eV": 6.48, "stable_charges": [2, 0, -1], "transition_levels": [{"charges": "+2/0", "above_valence_band_eV": 2.69, "below_conduction_band_eV": 3.79}, {"charges": "0/-1", "above_valence_band_eV": 6.21, "below_conduction_band_eV": 0.27}]}, "structure": {"cell": {"a": 6.772, "c": 10.021}, "sites": [["Ba", "2a", 0, 0, 0], ["Hf", "2c", "1/3", "2/3", 0], ["Si", "6k", 0.4443, 0.0529, 0.25], ["O", "6k", 0.4202, 0.2827, 0.25], ["O", "12l", 0.0869, 0.4081, 0.1165]], "relaxed_in": "r²SCAN", "starting_structure": "a calculated one from the Materials Project"}, "ground_state": {"method": "r²SCAN", "program": "our DFT code", "energy_above_hull_meV_per_atom": 0, "magnetic_order": "none"}, "notes_on_the_results": {"notes": ["Charges from +2 to −2 were calculated, in a supercell of 84 atoms whose images lie 10.0 Å apart. There, at one mean-value k-point, away from Γ, VASP relaxed 15 defect structures with PBEsol, and then, with r²SCAN, the best at each charge that the defect held. A relaxation stops, often at its first step in the second functional, once it is predicted to gain under 4 meV more in the first or 8 meV in the second, and that gain is counted. One that runs out of steps may have up to 50 meV left. The size correction (after Kumagai and Oba) uses a static permittivity of 8.5 to 8.9 by axis. Of two sites it is on the one that is lowest at a charge of +2, by 0.49 eV in PBEsol. Its other charges were started only there, and on another site its levels may differ.", "VASP then ran HSE06 on five of the defect's structures and on the perfect cell, with the atoms held. Those are the states that were stable in r²SCAN or might become so, and the hybrid hasn't tested any other charge. The valence-band top is the perfect cell's highest level, moved by r²SCAN's step from its k-point to the true top, and the gap of 6.5 eV is HSE06's by our DFT code. These values leave out spin–orbit coupling, which hardly changes the ground state's gap.", "As the Fermi level rises through the gap, the defect's charge goes from +2 to 0, then −1. (+2/0) lies 2.69 eV above the valence-band top and 3.79 eV below the conduction-band bottom. It takes more than one electron at once (negative U), and there the charge +1 lies 0.38 eV higher. (0/−1) lies 6.21 eV above the valence-band top and 0.27 eV below the conduction-band bottom.", "Counting from the valence-band top, the study from r²SCAN's energies, in the same gap, has (+2/0) at 2.64 eV; (0/−1) at 6.11 eV.", "At a charge of +2, one Si atom nearby moves 1.1 Å away from the site, and then has 4 O at 1.59 to 1.74 Å. At a charge of 0, its 2 nearest Si (at first 1.64 Å away) move about 0.2 Å inwards. At a charge of −1, with one unpaired electron and 62% of the atoms' spin on two Ba and two Si, its 2 nearest Si (at first 1.64 Å away) move about 0.25 Å inwards.", "In the study in r²SCAN, the last electron at a charge of −1 is bound hardly more deeply, if at all, than one that traps itself in the perfect crystal, which gains 0.24 eV with its self-interaction avoided. So it may belong or pass to the host, and that charge may not be stable. HSE06 often makes so wide a gap too narrow, by a few tenths of an eV or, in the widest, by over 2 eV, so levels may lie further from one edge or both than is given, and one just inside the true gap may be missed."]}, "run_times": {"this_property": ["Our DFT code, r²SCAN single point (28 atoms, 48 k-points): 12 s on 4 vCPUs (AMD EPYC 9R45).", "Our DFT code, HSE06 single point with band energies (28 atoms, 18 k-points, bands at 1 k-point): 69 s on 16 vCPUs (AMD EPYC).", "Our DFT code, r²SCAN single point with band energies (28 atoms, 75 k-points, bands at 4 k-points): 25 s on 4 vCPUs (AMD EPYC).", "Our DFT code, r²SCAN DFPT Γ-point phonons, permittivity and Born charges with their ground state (28 atoms, 48 k-points, further k-points of its own for the field's response): 93 s on 16 vCPUs (AMD EPYC).", "pydefect, finite-size charge corrections, 19 runs: 2 to 4 s each on 4 vCPUs, summing to 52 s.", "Its runs, timed or not, include those on the perfect crystal, and the semilocal search for the defect's structures."]}}